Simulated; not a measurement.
{"formula": "C8H6Cl4CuN4", "space_group": "P2_1/c", "property": "Bader charges", "method": {"name": "r²SCAN+rVV10, with Bader's analysis of the density", "program": "our DFT code", "known_error": "In our tests on over 100 crystals, our DFT code's and VASP's mean charges of an element differed by 0.01 e in the median, and by about 0.3 e at most, in perchlorates, where our DFT code's match a calculation with all the electrons."}, "notes": ["Sites are numbered by element in the order of the structure's list, and are given only where an element's atoms differ by 0.05 e or more.", "A Bader charge is not an oxidation state: in a salt it's usually smaller, and in an alloy it also counts how the atoms share the space.", "Our own script averages the atoms' charges, and gives any maximum of the density on a bond between two like atoms of a non-metal or metalloid to those atoms.", "The remaining notes are on the crystal's structure and ground state.", "r²SCAN binds monovalent Cu in halides too weakly against divalent Cu and the metal, by 0.3 to 0.5 eV for each Cu atom in our tests against measurement. So it makes the real CuCl, CuBr and CuI unstable, and halides with less Cu too stable.", "Without a U, the gap in r²SCAN+rVV10 of a compound with moments on an open d shell can be several times too narrow.", "r²SCAN+rVV10 can choose the wrong magnetic order, or give one to a crystal that really has none."], "structure": {"cell": {"a": 3.661, "b": 9.796, "c": 15.956, "beta": 99.34}, "sites": [["Cu", "2a", 0, 0, 0], ["C", "4e", 0.0115, 0.1248, 0.1688], ["C", "4e", 0.04, 0.231, 0.2272], ["C", "4e", 0.1586, 0.2258, 0.568], ["C", "4e", 0.1947, 0.1235, 0.6294], ["N", "4e", 0.0665, 0.1485, 0.0891], ["N", "4e", 0.1313, 0.1426, 0.7073], ["H", "4e", 0.0127, 0.7147, 0.2086], ["H", "4e", 0.0591, 0.522, 0.3148], ["H", "4e", 0.2034, 0.2085, 0.5036], ["Cl", "4e", 0.3259, 0.5386, 0.103], ["Cl", "4e", 0.4384, 0.6274, 0.5823]], "relaxed_in": "r²SCAN+rVV10", "starting_structure": "a measured one from the Crystallography Open Database"}, "values": {"mean_charges_e": {"Cu": 1.06, "C": 0.6, "N": -1.27, "H": 0.15, "Cl": -0.42}, "charges_of_unlike_sites_e": {"C1": 0.51, "C2": 0.57, "C3": 0.59, "C4": 0.72, "H1": 0.12, "H2": 0.18, "H3": 0.15, "Cl1": -0.2, "Cl2": -0.63}, "mean_basin_volumes_Å3": {"Cu": 10.6, "C": 9.1, "N": 13.8, "H": 5.2, "Cl": 28.1}}, "ground_state": {"method": "r²SCAN+rVV10", "program": "our DFT code", "energy_above_hull_meV_per_atom": 276, "magnetic_order": "antiferromagnetic"}, "run_times": {"this_property": ["Our DFT code, r²SCAN+rVV10 single point with Bader charges (92 atoms, 36 k-points, spin-polarised): 5.0 min on 16 vCPUs (Intel Xeon)."]}}